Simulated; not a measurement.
{"formula": "Sr5In3", "space_group": "I4/mcm", "property": "vacancy", "of": {"defect": "Sr vacancy", "site": ["Sr", "4c", 0, 0, 0], "ends_as": "In on Sr's site beside a vacancy of In", "charge": 0}, "method": {"name": "r²SCAN supercell, relaxed in a fixed cell", "program": "dft", "known_error": "In 25 pure metals the vacancy's energy was 0.3 eV from the measured one on average and up to 1.1 eV off; no alloy or metallic compound was checked, and of magnetic compounds only two oxides, whose O vacancies were 0.3 and 0.9 eV too high."}, "notes": ["It is in a ferromagnetic supercell of 48 atoms that repeats every 10.3 Å.", "In the compound the chemical potential of Sr is at most its element's, and wherever it is lower, the vacancy costs less by as much.", "An element's sites are numbered in the order in which the structure lists them."], "caution": "Some of these results are doubtful; see the notes after them.", "structure": {"cell": {"a": 8.778, "c": 16.511}, "sites": [["Sr", "4c", 0, 0, 0], ["Sr", "16l", 0.1772, 0.6772, 0.1446], ["In", "4a", 0, 0, 0.25], ["In", "8h", 0.3865, 0.8865, 0]], "relaxed_in": "r²SCAN", "starting_structure": "a measured one from the Crystallography Open Database"}, "values": {"formation_energy_with_its_atom_put_in_its_element_eV": 1.08, "the_same_with_no_atom_moved_eV": 1.72, "element_as": "fcc Sr (space group Fm-3m, ferromagnetic in r²SCAN, unlike the real metal; the moments lower that metal by about 8 meV per Sr atom)", "change_of_net_moment_muB": null}, "ground_state": {"method": "r²SCAN", "program": "dft", "energy_above_hull_meV_per_atom": 9, "magnetic_order": "ferromagnetic", "kind_of_order_is_decided_in_this_method": false}, "notes_on_the_results": {"notes": ["Of the sites that DFT relaxed, the cheapest is Sr1.", "Relaxing moves the nearest atoms: 6 In by between 3.26 Å inwards and 0.17 Å outwards; 8 Sr by 0.14 to 0.33 Å inwards. That counts only the distance from the site, and the whole move is up to 3.80 Å. One In atom moves into the empty site and leaves its own, so the defect is an antisite beside a vacancy of In. The distances that shorten by 0.4 Å or more, to under 3.6 Å, are 1 In–In from 7.07 to 3.22 Å and 1 In–In from 5.00 to 3.44 Å.", "It changes the crystal's net moment by −1.23 μB. The supercell loses most of its net moment, so a lone defect's effect on the moment may be very different.", "One Sr lies 8.5 Å away, about as far as the supercell reaches, yet its bond to one In, which is 5.4 Å from the defect, goes from 4.13 to 4.25 Å. So the distortion may be that of the defect and its copies together, and a lone one's may differ. Those distances are from the nearer of the moved atom's old and new sites. A learned potential (PET-OMat) gave DFT its first guesses, and found no other low minimum by pushing the atoms around this vacancy. The potential also relaxed nearby atoms of other elements into the empty site. Only its lowest result was a further starting structure for DFT, with one In moved in from 3.5 Å away. That led to the lowest form. A form with the site still empty could persist behind a barrier, which wasn't calculated. Such a starting structure might lower another site too. Such a search can miss a still lower form. Also relaxed: Sr1 from its first guess, 0.36 eV higher (its largest move is In's 0.24 Å); Sr2, 0.76 eV higher (its largest move is Sr's 0.52 Å). Part of that comparison is only on the relaxation's coarser k-points.", "The remaining notes are on the crystal's structure and ground state.", "The magnetic order is undecided, since a rougher run with opposed spins, which are slight within the atomic spheres, ended near or below parallel spins and wasn't followed up. DFT often gives a metal weak moments that the real one lacks, so this one's may not be real."]}, "run_times": {"this_property": ["The learned potential PET-OMat, relaxations of a supercell with a vacancy (47 atoms, 2 defect positions): 41 s on 16 vCPUs (Intel Xeon).", "r²SCAN relaxation in a fixed cell, 3 runs (47 atoms, 9 k-points, spin-polarised): from 3.5 min (4 steps) to 6.3 min (5 steps) on 16 vCPUs (Intel Xeon), summing to 14 min.", "r²SCAN single point, 4 runs (spin-polarised): from 1.9 min (16 atoms, 240 k-points) to 17 min (47 atoms, 80 k-points) on 16 vCPUs (Intel Xeon), summing to 24 min.", "r²SCAN single point (16 atoms, 3×3×3 k-mesh, spin-polarised): 55 s on 4 vCPUs (Intel Xeon).", "r²SCAN relaxation in a fixed cell, 2 runs (9 k-points, spin-polarised): 4.6 min (47 atoms, 4 steps) and 8.7 min (48 atoms, 5 steps) on 16 vCPUs (Intel Xeon).", "r²SCAN single point (47 atoms, 80 k-points, spin-polarised): 41 min on 32 vCPUs (Intel Xeon).", "r²SCAN single point (47 atoms, 9 k-points, spin-polarised): 18 min on 16 vCPUs (Intel Xeon).", "Together these used 41 vCPU-hours.", "Its runs, timed or not, include those on the perfect crystal, but not any shared ones behind its element's energy.", "Besides those, the learned potential PET-OMat, relaxations with an atom of another element moved into the empty site: 4 min on 16 vCPUs (AMD EPYC), for 64 vacancies at once."]}}